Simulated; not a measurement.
{"series": "Core levels after adsorption of the compounds MCp2 on bare C54-TiSi₂(001)", "what_changes": "the central atom M", "about": "These values are gathered from the members' own records, and the series may have further members that aren't given here. A pair of members is compared in the methods that have both. The methods disagree on it if two put it in opposite orders, each by more than any stated margin, and it's otherwise too close to tell if one is within that margin. Signs are counted likewise. A percentage is null where the mean size is within the margin. Agreement between methods doesn't show that they're right.", "quantities": [{"quantity": "shift of the named atom's line from the free molecule's, in eV", "methods_and_checks": ["Plane-wave PAW DFT in VASP 6.6.1, as the difference of total energies with and without a core hole, corrected on a surface for the hole's periodic images. Each functional takes the same structure, which r²SCAN+rVV10 in our DFT code relaxed, mostly from a learned potential's proposal. Each element's binding energies are tied to one measured line, so the functionals' agreement on their size shows little, and it's their changes between members that test them. The runs have a frozen core, and on our test molecules r²SCAN's 2p shifts of Al, Si, P and S were on average 6 to 7% larger than all-electron PySCF's, by up to 0.6 eV, and some metals' were off by as large a share or more. A small shift whose initial- and final-state parts nearly cancel can be off by a larger one. A member with unlike atoms of an element gives the sort that its note names. Unless the quantity names an element, that atom can be of another element from one member to the next, as the one that binds comes first. Outside metals each face has its own zero, its vacuum level, so a change of binding energy between faces includes that of their potentials, and spectra wouldn't show it as it stands. Members can differ in their site and coverage, and their own records have the known errors."], "members": [{"member": "MgCp2", "note": "2p3/2 of Mg in MgCp2, bonded to 7 C, and to 2 Si and Ti of the surface; counted from free MgCp2's Mg bonded to 10 C; its own record has a doubt; its sort is unchecked against measurements", "r²SCAN": -2.03, "RPBE": -2.11, "PBEsol": -2.02}, {"member": "RuCp2", "note": "3d5/2 of Ru in RuCp2, bonded to 4 C, and to 2 Si and 2 Ti of the surface; counted from free RuCp2's Ru bonded to 10 C; its own record has a doubt; its sort is unchecked against measurements", "r²SCAN": -2.76, "RPBE": -2.76, "PBEsol": -2.67}], "agreement": {"margin": 0.1, "all methods": {"on_each_member's_sign": {"agree": 2, "disagree": 0}, "on_each_pair's_order": {"agree": 1, "disagree": 0}}, "RPBE against r²SCAN": {"on_each_member's_sign": {"agree": 2, "disagree": 0}, "on_each_pair's_order": {"agree": 1, "disagree": 0}, "mean_difference": -0.04, "mean_absolute_difference_as_percent_of_the_mean_size": 1.7, "mean_absolute_difference_in_changes_between_members_as_percent_of_their_mean_size": 11.0}, "PBEsol against r²SCAN": {"on_each_member's_sign": {"agree": 2, "disagree": 0}, "on_each_pair's_order": {"agree": 1, "disagree": 0}, "mean_difference": 0.05, "mean_absolute_difference_as_percent_of_the_mean_size": 2.1, "mean_absolute_difference_in_changes_between_members_as_percent_of_their_mean_size": 11.0}}}, {"quantity": "C 1s binding energy from the Fermi level, in eV", "methods_and_checks": ["Plane-wave PAW DFT in VASP 6.6.1, as the difference of total energies with and without a core hole, corrected on a surface for the hole's periodic images. Each functional takes the same structure, which r²SCAN+rVV10 in our DFT code relaxed, mostly from a learned potential's proposal. Each element's binding energies are tied to one measured line, so the functionals' agreement on their size shows little, and it's their changes between members that test them. The runs have a frozen core, and on our test molecules r²SCAN's 2p shifts of Al, Si, P and S were on average 6 to 7% larger than all-electron PySCF's, by up to 0.6 eV, and some metals' were off by as large a share or more. A small shift whose initial- and final-state parts nearly cancel can be off by a larger one. A member with unlike atoms of an element gives the sort that its note names. Unless the quantity names an element, that atom can be of another element from one member to the next, as the one that binds comes first. Outside metals each face has its own zero, its vacuum level, so a change of binding energy between faces includes that of their potentials, and spectra wouldn't show it as it stands. Members can differ in their site and coverage, and their own records have the known errors."], "members": [{"member": "MgCp2", "note": "1s of C in MgCp2, bonded to H and 2 C, and to Ti of the surface; its own record has a doubt; its sort is unchecked against measurements", "r²SCAN": 284.13, "RPBE": 284.09, "PBEsol": 284.18}, {"member": "CoCp2", "note": "1s of C in CoCp2, bonded to H, 2 C and Co, and to Ti of the surface; the mean of 1 at 284.29 and 1 at 284.61 in r²SCAN; its own record has a doubt; its sort is unchecked against measurements", "r²SCAN": 284.45, "RPBE": 284.44, "PBEsol": 284.54}, {"member": "RuCp2", "note": "1s of C in RuCp2, bonded to H and 2 C, and to Si of the surface; its own record has a doubt; its sort is unchecked against measurements", "r²SCAN": 284.18, "RPBE": 284.2, "PBEsol": 284.3}], "agreement": {"margin": 0.1, "all methods": {"on_each_member's_sign": {"agree": 3, "disagree": 0}, "on_each_pair's_order": {"agree": 2, "disagree": 0, "too_close_to_tell": 1}}, "RPBE against r²SCAN": {"on_each_member's_sign": {"agree": 3, "disagree": 0}, "on_each_pair's_order": {"agree": 2, "disagree": 0, "too_close_to_tell": 1}, "mean_difference": -0.01, "mean_absolute_difference_as_percent_of_the_mean_size": 0.0, "mean_absolute_difference_in_changes_between_members_as_percent_of_their_mean_size": 18.8}, "PBEsol against r²SCAN": {"on_each_member's_sign": {"agree": 3, "disagree": 0}, "on_each_pair's_order": {"agree": 2, "disagree": 0, "too_close_to_tell": 1}, "mean_difference": 0.0867, "mean_absolute_difference_as_percent_of_the_mean_size": 0.0, "mean_absolute_difference_in_changes_between_members_as_percent_of_their_mean_size": 21.9}}}, {"quantity": "shift from the substrate's own line, of a surface atom that the species has changed, in eV", "methods_and_checks": ["Plane-wave PAW DFT in VASP 6.6.1, as the difference of total energies with and without a core hole, corrected on a surface for the hole's periodic images. Each functional takes the same structure, which r²SCAN+rVV10 in our DFT code relaxed, mostly from a learned potential's proposal. Each element's binding energies are tied to one measured line, so the functionals' agreement on their size shows little, and it's their changes between members that test them. The runs have a frozen core, and on our test molecules r²SCAN's 2p shifts of Al, Si, P and S were on average 6 to 7% larger than all-electron PySCF's, by up to 0.6 eV, and some metals' were off by as large a share or more. A small shift whose initial- and final-state parts nearly cancel can be off by a larger one. A member with unlike atoms of an element gives the sort that its note names. Unless the quantity names an element, that atom can be of another element from one member to the next, as the one that binds comes first. Outside metals each face has its own zero, its vacuum level, so a change of binding energy between faces includes that of their potentials, and spectra wouldn't show it as it stands. Members can differ in their site and coverage, and their own records have the known errors."], "members": [{"member": "MgCp2", "note": "2p3/2 of surface Ti bonded to 8 Si, and to C of the species; its own record has a doubt; its sort is unchecked against measurements", "r²SCAN": 0.73, "RPBE": 0.66, "PBEsol": 0.67}, {"member": "CoCp2", "note": "2p3/2 of surface Ti bonded to 8 Si, and to 5 C of the species; its own record has a doubt; its sort is unchecked against measurements", "r²SCAN": 1.04, "RPBE": 0.99, "PBEsol": 1.01}, {"member": "RuCp2", "note": "2p3/2 of surface Ti bonded to 8 Si, and to C and Ru of the species; its own record has a doubt; its sort is unchecked against measurements", "r²SCAN": 0.64, "RPBE": 0.6, "PBEsol": 0.61}], "agreement": {"margin": 0.1, "all methods": {"on_each_member's_sign": {"agree": 3, "disagree": 0}, "on_each_pair's_order": {"agree": 2, "disagree": 0, "too_close_to_tell": 1}}, "RPBE against r²SCAN": {"on_each_member's_sign": {"agree": 3, "disagree": 0}, "on_each_pair's_order": {"agree": 2, "disagree": 0, "too_close_to_tell": 1}, "mean_difference": -0.0533, "mean_absolute_difference_as_percent_of_the_mean_size": 6.6, "mean_absolute_difference_in_changes_between_members_as_percent_of_their_mean_size": 7.5}, "PBEsol against r²SCAN": {"on_each_member's_sign": {"agree": 3, "disagree": 0}, "on_each_pair's_order": {"agree": 2, "disagree": 0, "too_close_to_tell": 1}, "mean_difference": -0.04, "mean_absolute_difference_as_percent_of_the_mean_size": 5.0, "mean_absolute_difference_in_changes_between_members_as_percent_of_their_mean_size": 7.5}}}]}